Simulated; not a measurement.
{"formula": "Sc2InAl", "space_group": "Cmmm", "property": "plasma frequency and Fermi velocity", "method": {"name": "r²SCAN", "program": "The DFT code and BoltzTraP2 26.3.1", "known_error": "In our tests on 28 metals, its plasma frequencies missed the measured ones by 13% in the median and were mostly too high, most of all in the magnets Fe and FeSn, at 1.7 and 2.6 times the measured."}, "notes": ["BoltzTraP2 interpolated the bands from 3696 irreducible k-points. The sums over the Fermi surface are at 300 K, without spin–orbit coupling. The plasma frequency is Drude's, unscreened. All electrons are taken to have one mean free path λ, which isn't calculated. Correlations that make electrons heavier are left out.", "These are the figures of the magnetic order that is given, and can change much with that order.", "The remaining notes are on the crystal's structure and ground state.", "r²SCAN can give a metal moments that are too large, or that the real one lacks, and can choose the wrong order."], "caution": "The crystal's structure or ground state is in some doubt; see the notes after the results.", "structure": {"cell": {"a": 6.21, "b": 8.56, "c": 3.136}, "sites": [["Sc", "4e", 0.25, 0.25, 0], ["In", "2c", 0.5, 0, 0.5], ["Al", "2d", 0, 0, 0.5]], "relaxed_in": "r²SCAN", "starting_structure": "a calculated one from the Alexandria database"}, "values": {"plasma_frequency_eV": 3.78, "rms_fermi_velocity_1e5_m_per_s": 4.58, "resistivity_times_mean_free_path_1e-16_ohm_m2": 17.7, "lowest_plasma_frequency_eV": 3.72, "highest_plasma_frequency_eV": 3.82, "resistivity_times_mean_free_path_along_best_axis_1e-16_ohm_m2": 17.1, "resistivity_times_mean_free_path_along_worst_axis_1e-16_ohm_m2": 18.3}, "ground_state": {"method": "r²SCAN", "program": "dft", "energy_above_hull_meV_per_atom": 22, "magnetic_order": "antiferromagnetic", "kind_of_order_is_decided_in_this_method": false}, "notes_on_the_results": {"notes": ["The plasma frequency is 3.82 eV along a, 3.80 along c and 3.72 along b, with a root mean square of 3.78. On their own k-mesh, these sums have 0.54 states per eV and atom at the Fermi level.", "The resistivity times λ is 17.1 × 10⁻¹⁶ Ω m² along b, 17.6 along a and 18.3 along c, with a harmonic mean of 17.7.", "The remaining notes are on the crystal's structure and ground state.", "Another structure of this formula, one from Alexandria in space group P4/mmm, lies 13 meV per atom below the crystal.", "The magnetic order is undecided, since the lowest states are too close to rank with confidence."]}, "run_times": {"this_property": ["r²SCAN single point with band energies, 12 runs (8 atoms, 1,248 k-points, spin-polarised): from 19 s (bands at 540 k-points) to 47 s (bands at 1,232 k-points) on 16 vCPUs, summing to 6.6 min.", "BoltzTraP2, band interpolation and Boltzmann transport, 4 runs (8 atoms): from 8 s (12 bands, 90 irreducible k-points) to 25 s (16 bands, 1,392 irreducible k-points) on 4 vCPUs (AMD EPYC), summing to 58 s.", "BoltzTraP2, band interpolation and Boltzmann transport (8 atoms, 16 bands, 3,696 irreducible k-points): 54 s on 32 vCPUs (Intel Xeon).", "Together these used 2.3 vCPU-hours."]}}